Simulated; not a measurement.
{"formula": "K4Na2Pd(HIO6)2·8H2O", "space_group": "P-1", "property": "band gap under pressure", "method": {"name": "r²SCAN, from cells of slightly less and more volume with the shape and atoms relaxed, at 0 K", "program": "dft", "known_error": "In our tests of r²SCAN on nine mostly stiff crystals without moments, the gap's dE/d ln V was on average 1.0 eV from the measured one and its dE/dP 7 meV per GPa, though a soft crystal's error per GPa can be many times that."}, "notes": ["The slopes leave out spin–orbit coupling, which can change them.", "The remaining notes are on the crystal's structure and ground state.", "In our tests on compounds of Rh, Ir, Pd, Pt or Au with oxygen or a halogen, the gap in r²SCAN was typically 30 to 50% narrower than HSE06's, which may itself be too wide."], "values": {"gap_slope_with_pressure_meV_per_GPa": 56.3, "gap_slope_with_log_volume_eV": -1.93, "least_direct_gap_slope_with_log_volume_eV": -1.95, "hydrostatic_bulk_modulus_GPa": 34.3}, "structure": {"cell": {"a": 6.726, "b": 7.205, "c": 10.805, "alpha": 93.33, "beta": 103.29, "gamma": 94.96}, "sites": [["K", "2i", 0.3939, 0.6644, 0.3912], ["K", "2i", 0.4146, 0.6798, 0.8636], ["Na", "2i", 0.2075, 0.1755, 0.7663], ["Pd", "1a", 0, 0, 0], ["H", "2i", 0.0383, 0.4713, 0.8806], ["H", "2i", 0.1209, 0.5114, 0.6293], ["H", "2i", 0.1422, 0.3534, 0.5314], ["H", "2i", 0.149, 0.3842, 1.004], ["H", "2i", 0.1909, 0.9855, 0.4309], ["H", "2i", 0.1773, 0.8739, 0.6112], ["H", "2i", 0.321, 0.639, 0.1362], ["H", "2i", 0.3553, 0.8572, 0.1401], ["H", "2i", 0.4136, 0.8937, 0.6216], ["I", "2i", 0.1556, 0.2027, 0.2588], ["O", "2i", 0.0144, 0.2966, 0.3727], ["O", "2i", 0.1022, 0.8941, 0.8537], ["O", "2i", 0.1413, 0.9577, 0.3382], ["O", "2i", 0.1587, 0.4043, 0.9167], ["O", "2i", 0.1707, 0.4223, 0.1774], ["O", "2i", 0.2021, 0.4063, 0.6197], ["O", "2i", 0.2635, 0.0712, 0.1316], ["O", "2i", 0.2914, 0.9646, 0.6024], ["O", "2i", 0.4125, 0.2639, 0.3622], ["O", "2i", 0.4259, 0.7422, 0.1393]], "relaxed_in": "r²SCAN", "starting_structure": "a measured one from the Crystallography Open Database"}, "ground_state": {"method": "r²SCAN", "program": "dft", "energy_above_hull_meV_per_atom": 0, "band_gap_eV": 2.49, "band_gap_with_spin_orbit_eV": 2.43, "magnetic_order": "none"}, "notes_on_the_results": {"notes": ["With 2% less and more volume (steps of 0.02 in ln V), and the shape and atoms relaxed, the pressure changes by +0.72 and −0.66 GPa, which is a bulk modulus of 34.3 GPa. Each 1% of volume changes a by 0.42%, b by 0.29% and c by 0.41%, and the angles too.", "The r²SCAN gap changes by +38 meV when squeezed and by −39 meV when stretched, so dE/d ln V is −1.93 eV and dE/dP is 56.3 meV per GPa.", "The least direct gap changes by +39 meV when squeezed and by −39 meV when stretched, so its dE/d ln V is −1.95 eV and its dE/dP is 56.7 meV per GPa."]}, "run_times": {"this_property": ["r²SCAN relaxation in a fixed cell, 11 runs (47 atoms, 90 k-points): from 44 s (4 steps) to 3.2 min (8 steps) on 16 vCPUs, summing to 15 min.", "r²SCAN single point with band energies, 3 runs (47 atoms, 24 k-points): from 12 s (bands at 37 k-points) to 18 s (bands at 41 k-points) on 16 vCPUs, summing to 44 s.", "Together these used 4.1 vCPU-hours."]}}